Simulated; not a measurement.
{"formula": "MgZn2Br6", "space_group": "C2/c", "property": "band gap", "method": {"name": "HSE06, without phonons or spin–orbit coupling, but for the values that name the coupling", "program": "dft"}, "notes": ["The change that spin–orbit coupling makes to the gap is from HSE06 made self-consistent with it."], "caution": "The crystal's structure or ground state is in some doubt; see the notes after the results.", "values": {"band_gap_eV": 4.28, "gap_type": "direct", "valence_top_at": "Γ", "conduction_bottom_at": "Γ", "least_direct_gap_eV": 4.28, "band_gap_with_spin_orbit_eV": 4.15, "least_direct_gap_with_spin_orbit_eV": 4.15}, "structure": {"cell": {"a": 12.689, "b": 11.53, "c": 6.79, "beta": 100.57}, "sites": [["Mg", "4e", 0, 0.1042, 0.25], ["Zn", "8f", 0.1868, 0.4169, 0.3184], ["Br", "8f", 0.115, 0.0793, 0.6227], ["Br", "8f", 0.128, 0.2489, 0.1229], ["Br", "8f", 0.1239, 0.4117, 0.6303]], "relaxed_in": "r²SCAN+rVV10", "starting_structure": "a calculated one from the Alexandria database"}, "ground_state": {"method": "r²SCAN+rVV10", "program": "dft", "energy_above_hull_meV_per_atom": 34, "band_gap_eV": 3.59, "magnetic_order": "none"}, "notes_on_the_results": {"notes": ["The remaining notes are on the crystal's structure and ground state.", "The crystal's relaxation moved far from the starting structure."], "on_the_method": {"known_error": "In our tests on ten ionic halides to which it gave 4 to 6 eV, HSE06 was 1.1 to 2.6 eV narrower than the measured band gap."}}, "run_times": {"this_property": ["HSE06 single point with band energies, 2 runs (18 atoms): 16 s (12 k-points, bands at 5 k-points) and 37 s (8 k-points, bands at 4 k-points) on 16 vCPUs (Intel Xeon).", "r²SCAN+SOC single point with band energies (18 atoms, 12 k-points, with a search for the band edges over many further k-points): 14 s on 16 vCPUs (Intel Xeon).", "HSE06+SOC single point (18 atoms, 8 k-points): 97 s on 16 vCPUs (Intel Xeon).", "r²SCAN single point (18 atoms, 24 k-points): 22 s on 4 vCPUs (Intel Xeon).", "r²SCAN single point (18 atoms, 90 k-points): 14 s on 16 vCPUs (Intel Xeon).", "r²SCAN single point with band energies, 2 runs (18 atoms, 24 k-points): 5 s (bands at 67 k-points) and 8 s (bands at 22 k-points) on 16 vCPUs.", "Together these used 52 vCPU-minutes."]}}